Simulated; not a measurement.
{"formula": "Si3N4", "space_group": "P6_3/m", "property": "a dopant's or impurity's charge states, levels and formation energy", "of": {"defect": "As on Si's site"}, "series": ["Guests on Si's site in Si3N4 (P6_3/m)", "As on Si's site in different crystals"], "results": {"r²SCAN": {"method": {"name": "r²SCAN supercell at one k-point, searched from several starting structures in PBEsol, corrected for its size, and set against HSE06's band edges, with the energies of the states that are stable or nearly so from a larger supercell of 168 atoms", "program": "VASP 6.6.1 for the supercells and the alignment of the band edges, and our DFT code for the host's permittivities, gap in HSE06 and competing phases, with our own scripts for the search, the relaxations and the size correction", "known_error": "As it's run here, 16 levels of single donors were 0.12 eV from measured ones on average, or 39% of their mean depth. It gave no value for 4 more, which may be the harder ones. The tests of the method as it's run here weren't blind: the calculation, and our rules for which values count, were refined after results on those cases had been seen, though nothing was fitted to them. With earlier builds and no larger supercell, a blind test missed our pass mark on 20 donors, whose depths were 0.15 eV from measured ones on average (75% of the mean depth). Formation energies were checked only for 8 interstitial 3d metals in Si, and were 0.43 eV (16%) from measured ones on average, and mostly too low.", "formation_energies": "They are VASP's, all lowered by 0.02 eV, which is our DFT code's difference from it on single points at a charge of +1, each with its own elements. That is because VASP's PAW files here are lighter. At a charge of −5 the shifted energy still lies about 0.12 eV above our DFT code's."}, "values": {"host_band_gap_in_HSE06_eV": 5.77, "stable_charges": [1, -1, -3], "further_charges_may_be_stable": true, "transition_levels": [{"charges": "+1/-1", "above_valence_band_eV": 3.11, "below_conduction_band_eV": 2.66}, {"charges": "-1/-3", "above_valence_band_eV": 4.95, "below_conduction_band_eV": 0.81}], "formation_energy_with_fermi_level_at_valence_band_top_eV": {"+1": 1.21, "0": 4.77, "-1": 7.42, "-2": 12.43, "-3": 17.33}, "formation_energy_with_fermi_level_in_mid_gap_eV": 4.09, "growth_for_these_energies": {"favours_the_defect": "most", "chemical_potentials_from_elements_at_0_K_eV": {"As": 0.0, "Si": -1.6}, "in_equilibrium_with": ["elemental As", "N₂ gas at 1000 K and 1 bar"]}, "capture_of_a_carrier": {"charge_before": 0, "captures": "electron", "zero_phonon_line_eV": 3.12, "relaxation_energy_eV": 2.15, "mean_phonon_energy_meV": null, "huang_rhys_factor": null, "classical_barrier_to_nonradiative_capture_eV": null, "emission_peak_if_radiative_eV": 0.96, "emission_width_at_300_K_eV": null}}, "bader_charges": {"method": "Bader's partition of r²SCAN's density in our DFT code, on VASP's structures and spins, in units of e. They are usually much smaller than formal charges.", "by_the_cell's_charge": {"+1": {"guest": 2.45, "atom_that_it_replaces": 3.22, "nearest_neighbours": [{"element": "N", "count": 4, "mean_charge": -2.04, "in_the_perfect_crystal": -2.41}]}, "−1": {"guest": 1.48, "atom_that_it_replaces": 3.22, "nearest_neighbours": [{"element": "N", "count": 3, "mean_charge": -2.11, "in_the_perfect_crystal": -2.41}]}, "−3": {"guest": 0.37, "atom_that_it_replaces": 3.22, "nearest_neighbours": [{"element": "N", "count": 2, "mean_charge": -2.15, "in_the_perfect_crystal": -2.41}]}, "−5": {"guest": -0.65, "atom_that_it_replaces": 3.22, "nearest_neighbours": [{"element": "Si", "count": 1, "mean_charge": 2.94, "in_the_perfect_crystal": 3.22}, {"element": "N", "count": 1, "mean_charge": -2.18, "in_the_perfect_crystal": -2.41}]}}}, "second_code": {"method": "Our DFT code repeated the stable states in r²SCAN as single points on VASP's structures and spins, with its own PAW files and its own energies of the elements. It then searched each for a lower electronic state, with the spin free and the atoms held. The structures, the band edges, any change in a larger supercell and any hydrogen-like estimate are taken from the first calculation, so those aren't checked.", "levels_above_valence_band": {"(+1/−1)": {"VASP_eV": 3.11, "dft_eV": 3.1, "difference_as_percent_of_the_gap": -0.1}, "(−1/−3)": {"VASP_eV": 4.95, "dft_eV": 4.93, "difference_as_percent_of_the_gap": -0.4}}, "formation_energy_from_the_elements_in_mid_gap": {"VASP_eV": 5.71, "dft_eV": 5.69, "difference_as_percent": -0.3}, "search_by_charge": {"+1": "It found no state more than 0.05 eV lower.", "−1": "It found no state more than 0.05 eV lower.", "−3": "It found no state more than 0.05 eV lower.", "−5": "It found no state more than 0.05 eV lower."}}, "g0w0": {"method": "Our DFT code ran G₀W₀ from r²SCAN, without spin–orbit coupling, on the host's own cell, with a k-mesh of 5×2×2, and on the defect's closed shells, with the supercell's 84 sites and one k-point. A closed shell's quasiparticle gives the level with the atoms held, and our own code corrects that for the cell's size, taking its charge as a point. VASP's energy of the relaxation that follows is added where an electron leaves, and subtracted where one arrives. A level that takes several electrons at once is the mean of its steps. These levels weren't converged in the cell's size or checked against measurements, and a d or f level can depend strongly on the functional from which G₀W₀ starts.", "host's_gap_eV": 6.63, "levels": {"(+1/−1)": {"r²SCAN's_level_as_percent_of_HSE06's_gap": 54, "G₀W₀'s_level_above_its_valence_band_eV": 3.45, "as_percent_of_its_gap": 52, "steps": [{"from_charge": 1, "to_charge": 0, "G₀W₀'s_level_with_the_atoms_held_eV": 5.32, "r²SCAN's_relaxation_energy_eV": 1.24, "change_in_a_larger_supercell_eV": -0.02}, {"from_charge": -1, "to_charge": 0, "G₀W₀'s_level_with_the_atoms_held_eV": 1.31, "r²SCAN's_relaxation_energy_eV": 1.48, "change_in_a_larger_supercell_eV": 0.05}]}, "(−1/−3)": {"r²SCAN's_level_as_percent_of_HSE06's_gap": 86, "G₀W₀'s_level_above_its_valence_band_eV": 5.37, "as_percent_of_its_gap": 81, "steps": [{"from_charge": -1, "to_charge": -2, "G₀W₀'s_level_with_the_atoms_held_eV": 6.87, "r²SCAN's_relaxation_energy_eV": 1.35, "change_in_a_larger_supercell_eV": -0.01}, {"from_charge": -3, "to_charge": -2, "G₀W₀'s_level_with_the_atoms_held_eV": 4.18, "change_in_a_larger_supercell_eV": -0.08}]}}}}, "HSE06": {"method": {"name": "HSE06 supercell at one k-point, with the atoms relaxed from where r²SCAN left them after a search in PBEsol, and also from where the other hybrid did, and corrected for its size, with r²SCAN's changes of energy in a larger supercell of 168 atoms", "program": "Our DFT code, after the semilocal runs in VASP 6.6.1, with our own scripts for the search, the relaxations and the size correction", "known_error": "As it's run here, 19 levels of single donors were 0.10 eV from measured ones on average, or 32% of their mean depth. It gave no value for 1 more, which may be the harder ones. The tests of the method as it's run here weren't blind: the calculation, and our rules for which values count, were refined after results on those cases had been seen, though nothing was fitted to them. With an earlier build of VASP, no larger supercell and the atoms held, a blind test missed our pass mark on 20 donors, whose depths were 0.13 eV from measured ones on average (59% of the mean depth)."}, "values": {"host_band_gap_eV": 5.77, "stable_charges": null, "transition_levels": [{"charges": "+1/-1", "above_valence_band_eV": 3.14, "below_conduction_band_eV": 2.63}, {"charges": "-1/-3", "above_valence_band_eV": 4.9, "below_conduction_band_eV": 0.87}, {"charges": "-3/-5", "above_valence_band_eV": null, "below_conduction_band_eV": null}]}, "second_code": {"method": "For a random sample, VASP repeated this study in HSE06 with its own PAW files, from the same structures of r²SCAN's, which it relaxed. It shares the host's gap, the step from the supercell's k-point to the valence-band top, the permittivity and r²SCAN's changes in a larger supercell. It tried only the spins that r²SCAN had, and made no search for a lower state.", "levels_above_valence_band": {"(+1/−1)": {"dft_eV": 3.13, "VASP_eV": 3.13, "difference_as_percent_of_the_gap": -0.1}, "(−1/−3)": {"dft_eV": 4.9, "VASP_eV": 4.9, "difference_as_percent_of_the_gap": 0.0}}}}, "DD-RSH-CAM": {"method": {"name": "DD-RSH-CAM supercell at one k-point, with the atoms relaxed from where r²SCAN left them after a search in PBEsol, and also from where the other hybrid did, and corrected for its size, with r²SCAN's changes of energy in a larger supercell of 168 atoms", "program": "Our DFT code, after the semilocal runs in VASP 6.6.1, with our own scripts for the search, the relaxations and the size correction", "known_error": "As it's run here, 20 levels of single donors were 0.15 eV from measured ones on average, or 50% of their mean depth, and mostly too deep. The tests of the method as it's run here weren't blind: the calculation, and our rules for which values count, were refined after results on those cases had been seen, though nothing was fitted to them. With an earlier build of VASP, no larger supercell and the atoms held, a blind test missed our pass mark on 17 donors, whose depths were 0.19 eV from measured ones on average (79% of the mean depth)."}, "values": {"host_band_gap_eV": 6.87, "stable_charges": null, "transition_levels": [{"charges": "+1/-1", "above_valence_band_eV": 3.9, "below_conduction_band_eV": 2.97}, {"charges": "-1/-3", "above_valence_band_eV": 5.63, "below_conduction_band_eV": 1.24}, {"charges": "-3/-5", "above_valence_band_eV": null, "below_conduction_band_eV": null}]}, "second_code": {"method": "For a random sample, VASP repeated this study in DD-RSH-CAM with its own PAW files, from the same structures of r²SCAN's, which it relaxed. It shares the host's gap, the step from the supercell's k-point to the valence-band top, the permittivity and r²SCAN's changes in a larger supercell. It tried only the spins that r²SCAN had, and made no search for a lower state.", "levels_above_valence_band": {"(+1/−1)": {"dft_eV": 3.9, "VASP_eV": 3.92, "difference_as_percent_of_the_gap": 0.2}, "(−1/−3)": {"dft_eV": 5.63, "VASP_eV": 5.62, "difference_as_percent_of_the_gap": -0.1}}}}}, "formation_energy_from_the_elements_in_mid_gap": {"about": "The guest comes from its element at 0 K, and any atom that it replaces returns to its own, so no compound limits their chemical potentials. The Fermi level is in the middle of HSE06's gap, and each method has its own lowest charge there. The elements have r²SCAN's structures and magnetic orders in each method, but for weak moments and moves worth under 0.05 eV, and any change that r²SCAN found in a larger supercell is added in each, except as the notes on HSE06 say. Unless it's noted otherwise, the r²SCAN and rev-vdW-DF2 values are VASP's, shifted by our DFT code's difference from it on single points in r²SCAN. The HSE06 value comes from the same code and supercells as its levels, with no dispersion forces. The rev-vdW-DF2 value comes from single points in VASP on r²SCAN's structures and spins, at each charge within 0.5 eV of the lowest in r²SCAN. HSE06's and rev-vdW-DF2's formation energies haven't been checked against measurements. The charge in mid-gap is +1 in r²SCAN, −1 in rev-vdW-DF2.", "r²SCAN": {"program": "VASP, shifted towards our DFT code", "charge": 1, "energy_eV": 5.69}, "HSE06": {"no_value": "It isn't settled in this method."}, "rev-vdW-DF2": {"program": "VASP, shifted towards our DFT code", "charge": -1, "energy_eV": 5.66}, "agreement": {"on_the_sign": "they agree", "spread_eV": 0.03, "spread_as_percent_of_the_mean_size": 1}}, "explaining_quantities": {"about": "These are for the first supercell, and the charges that came out stable, except those whose energy is only an estimate. Each functional relaxes from the last one's structure, and stops once it's predicted to gain under 8 meV more (16 in r²SCAN, after its first step), so distances may be a few hundredths of an Å off its own minimum, or still the last one's. One k-point can split bonds that should be equal, by as much as 6% for a soft centre in a narrow gap, and so a splitting of that size doesn't show a real distortion. A guest's move off its site may be false too. Orbitals are Kohn–Sham ones at the supercell's one k-point, which misses the band edges, and count from that functional's own valence-band top with no correction for the cell's charge, so they aren't transition levels. The nearest atoms needn't all be bonded.", "host_band_edges_on_r²SCAN's_structure_with_the_mean_potentials_aligned": {"r²SCAN": {"valence_band_top_eV": 0.0, "conduction_band_bottom_eV": 4.98}, "HSE06": {"valence_band_top_eV": -0.69, "conduction_band_bottom_eV": 5.08}}, "host_static_permittivity_in_r²SCAN_principal_values": [7.8, 7.8, 7.8], "r²SCAN": {"moments_and_shares": "within VASP's atomic spheres", "nearest_atoms_of_the_replaced_atom_Å": {"N": [1.73, 1.73, 1.74, 1.74]}, "by_charge": {"+1": {"no_atom_moved_in_this_functional": true, "nearest_atoms_Å": {"N": [1.78, 1.79, 1.79, 1.79]}, "guest_off_its_site_Å": 0.02, "largest_move_of_a_host_atom_Å": 0.06, "the_cell's_moment_μB": 0, "highest_filled_orbital": {"eV": -0.33, "percent_on_the_guest": 0}, "lowest_empty_orbital": {"eV": 3.89, "percent_on_the_guest": 34}}, "-1": {"nearest_atoms_Å": {"N": [1.86, 1.9, 1.9, 2.57]}, "guest_off_its_site_Å": 1.51, "largest_move_of_a_host_atom_Å": 0.2, "the_cell's_moment_μB": 0, "highest_filled_orbital": {"eV": 0.87, "percent_on_the_guest": 0}, "lowest_empty_orbital": {"eV": 4.75, "percent_on_the_guest": 46}}, "-3": {"nearest_atoms_Å": {"N": [1.94, 1.98, 2.76], "Si": [2.44]}, "guest_off_its_site_Å": 1.94, "largest_move_of_a_host_atom_Å": 0.33, "the_cell's_moment_μB": 0, "highest_filled_orbital": {"eV": 2.69, "percent_on_the_guest": 56}, "lowest_empty_orbital": {"eV": 5.07, "percent_on_the_guest": 39}}, "-5": {"is_settled": false, "nearest_atoms_Å": {"N": [2.01], "Si": [2.34, 2.7, 2.75]}, "guest_off_its_site_Å": 2.38, "largest_move_of_a_host_atom_Å": 0.42, "the_cell's_moment_μB": 0, "highest_filled_orbital": {"eV": 2.67, "percent_on_the_guest": 61}, "lowest_empty_orbital": {"eV": 5.28, "percent_on_the_guest": 21}}}}, "HSE06": {"moments_and_shares": "Hirshfeld's and Voronoi's, in our DFT code", "nearest_atoms_of_the_replaced_atom_Å": {"N": [1.73, 1.73, 1.74, 1.74]}, "by_charge": {"+1": {"is_settled": false, "nearest_atoms_Å": {"N": [1.77, 1.77, 1.77, 1.77]}, "guest_off_its_site_Å": 0.02, "largest_move_of_a_host_atom_Å": 0.05, "the_cell's_moment_μB": 0, "highest_filled_orbital": {"eV": -0.36, "percent_on_the_guest": 0}, "lowest_empty_orbital": {"eV": 5.07, "percent_on_the_guest": 21}}, "-1": {"is_settled": false, "nearest_atoms_Å": {"N": [1.85, 1.89, 1.9, 2.57]}, "guest_off_its_site_Å": 1.53, "largest_move_of_a_host_atom_Å": 0.21, "the_cell's_moment_μB": 0, "highest_filled_orbital": {"eV": 0.83, "percent_on_the_guest": 0}, "lowest_empty_orbital": {"eV": 5.59, "percent_on_the_guest": 31}}, "-3": {"is_settled": false, "nearest_atoms_Å": {"N": [1.93, 1.96, 2.76], "Si": [2.44]}, "guest_off_its_site_Å": 1.93, "largest_move_of_a_host_atom_Å": 0.34, "the_cell's_moment_μB": 0, "highest_filled_orbital": {"eV": 2.94, "percent_on_the_guest": 49}, "lowest_empty_orbital": {"eV": 5.98, "percent_on_the_guest": 21}}, "-5": {"is_settled": false, "nearest_atoms_Å": {"N": [1.99], "Si": [2.33, 2.69, 2.74]}, "guest_off_its_site_Å": 2.39, "largest_move_of_a_host_atom_Å": 0.42, "the_cell's_moment_μB": 0, "highest_filled_orbital": {"eV": 2.92, "percent_on_the_guest": 56}, "lowest_empty_orbital": {"eV": 6.12, "percent_on_the_guest": 7}}}}, "DD-RSH-CAM": {"moments_and_shares": "Hirshfeld's and Voronoi's, in our DFT code", "nearest_atoms_of_the_replaced_atom_Å": {"N": [1.73, 1.74, 1.74, 1.74]}, "by_charge": {"+1": {"is_settled": false, "nearest_atoms_Å": {"N": [1.76, 1.77, 1.77, 1.77]}, "guest_off_its_site_Å": 0.01, "largest_move_of_a_host_atom_Å": 0.05, "the_cell's_moment_μB": 0, "highest_filled_orbital": {"eV": -0.37, "percent_on_the_guest": 0}, "lowest_empty_orbital": {"eV": 6.31, "percent_on_the_guest": 19}}, "-1": {"is_settled": false, "nearest_atoms_Å": {"N": [1.84, 1.88, 1.89, 2.57]}, "guest_off_its_site_Å": 1.49, "largest_move_of_a_host_atom_Å": 0.21, "the_cell's_moment_μB": 0, "highest_filled_orbital": {"eV": 0.87, "percent_on_the_guest": 0}, "lowest_empty_orbital": {"eV": 6.8, "percent_on_the_guest": 28}}, "-3": {"is_settled": false, "nearest_atoms_Å": {"N": [1.91, 1.95, 2.76], "Si": [2.45]}, "guest_off_its_site_Å": 1.9, "largest_move_of_a_host_atom_Å": 0.35, "the_cell's_moment_μB": 0, "highest_filled_orbital": {"eV": 3.25, "percent_on_the_guest": 50}, "lowest_empty_orbital": {"eV": 7.15, "percent_on_the_guest": 18}}, "-5": {"is_settled": false, "nearest_atoms_Å": {"N": [1.98], "Si": [2.33, 2.69, 2.73]}, "guest_off_its_site_Å": 2.38, "largest_move_of_a_host_atom_Å": 0.42, "the_cell's_moment_μB": 0, "highest_filled_orbital": {"eV": 3.18, "percent_on_the_guest": 57}, "lowest_empty_orbital": {"eV": 7.23, "percent_on_the_guest": 6}}}}}, "structure": {"host": {"relaxed_in": "r²SCAN", "relaxed_by": "our DFT code", "cell": {"a": 7.606, "c": 2.906}, "sites": [["Si", "6h", 0.1754, 0.406, 0.25], ["N", "2c", "1/3", "2/3", 0.25], ["N", "6h", 0.3303, 0.2991, 0.25]], "starting_structure": "a measured one from the Crystallography Open Database"}, "defect_in_r²SCAN": {"supercell_vectors_Å": [[3.803, -6.587, 5.812], [-7.606, 0.0, 5.812], [-3.803, -6.587, -5.812]], "the_16_nearest_atoms_from_the_guest_by_charge_Å": {"+1": [["N", 0.23, 1.77, 0.0], ["N", 1.64, -0.72, 0.0], ["N", -0.81, -0.53, 1.5], ["N", -0.82, -0.53, -1.5], ["Si", 0.03, 0.0, 2.95], ["Si", 0.03, 0.0, -2.95], ["Si", -1.19, 2.78, 0.0], ["Si", 1.87, 2.41, 0.0], ["N", -2.54, 1.7, 0.0], ["Si", -2.25, -1.56, -1.46], ["Si", -2.24, -1.56, 1.46], ["Si", 2.46, -1.17, -1.48], ["Si", 2.46, -1.17, 1.48], ["N", -2.16, -2.48, 0.0], ["N", 0.23, 1.71, 2.89], ["N", 0.23, 1.71, -2.89]], "-1": [["N", 1.67, 0.82, 0.01], ["N", -0.87, 0.8, 1.48], ["N", -0.88, 0.81, -1.47], ["N", -2.38, -0.98, 0.0], ["Si", -2.37, -0.04, 1.49], ["Si", -2.37, -0.05, -1.49], ["Si", 2.45, 0.37, -1.46], ["Si", 2.45, 0.37, 1.47], ["Si", -0.06, 1.49, -2.83], ["Si", -0.04, 1.47, 2.84], ["N", 2.55, -1.37, -1.45], ["N", 2.56, -1.38, 1.47], ["N", 0.15, 3.31, 0.01], ["N", 1.55, 0.81, -2.87], ["N", 1.57, 0.83, 2.89], ["Si", -2.08, -2.7, 0.0]], "-3": [["N", 1.46, 1.19, 0.46], ["N", -1.14, 1.24, -1.04], ["Si", 2.11, 0.66, -1.01], ["N", -2.66, -0.61, 0.44], ["Si", -2.59, 0.35, -1.02], ["N", -1.34, 1.51, 2.08], ["N", 2.54, -1.06, -1.02], ["Si", 2.15, 0.74, 1.92], ["Si", -0.3, 1.85, -2.39], ["N", 1.31, 1.21, -2.48], ["Si", 2.4, -1.96, 0.45], ["N", 0.97, -2.99, 0.45], ["Si", -2.52, 0.4, 1.91], ["N", 2.35, -1.02, 1.91], ["N", -1.47, -2.76, -1.0], ["Si", -2.33, -2.31, 0.44]], "-5, not settled": [["N", 1.28, 1.55, -0.04], ["Si", 1.94, -1.31, -0.02], ["Si", 1.97, 1.16, 1.44], ["Si", 1.99, 1.16, -1.51], ["N", 0.81, -2.74, -0.03], ["N", -2.88, -0.15, -0.03], ["N", 2.4, -0.53, -1.59], ["N", 2.43, -0.52, 1.54], ["N", -1.6, 2.02, -1.64], ["N", -1.61, 2.05, 1.62], ["Si", -2.52, -1.84, -0.04], ["Si", -2.71, 0.86, 1.42], ["Si", -2.72, 0.86, -1.49], ["N", -1.68, -2.36, 1.4], ["N", -1.68, -2.35, -1.48], ["Si", -0.06, -3.04, 1.42]]}}}, "notes": {"on all the methods": ["Charges from +1 to −5 were calculated, in a supercell of 84 atoms whose images lie 9.6 Å apart. There, at one mean-value k-point, away from Γ, VASP relaxed 118 defect structures with PBEsol, and then, with r²SCAN, the best at each charge that the defect held. A relaxation stops, often at its first step in the second functional, once it is predicted to gain under 4 meV more in the first or 8 meV in the second (16 after its first step), and that gain is counted. One that runs out of steps may have up to 50 meV left. The size correction (after Kumagai and Oba) uses a static permittivity of 7.7 to 7.8 by axis. Of the structures in PBEsol, 68 began from random distortions, at charges of +1, 0, −1, −2, −3, −4 and −5. Where PBEsol left other forms near the best there, the lowest few were relaxed in r²SCAN too. Last, 15 in PBEsol began from the best structure of a nearby charge. That stage found no clearly lower state that is counted.", "At a charge of −5 it has moved so far that it is really an interstitial beside a vacancy.", "Only the nearest neighbours are listed, so longer bonds may be left out.", "Every value leaves out spin–orbit coupling, which in r²SCAN hardly changes the host's gap.", "The host was relaxed with its symmetry kept. On a coarser k-mesh that both codes took, VASP's gap with the supercell's PAW files differs from our DFT code's in HSE06 by −0.003 eV (−0.1%), and in DD-RSH-CAM by +0.005 eV (+0.1%).", "DD-RSH-CAM's share of exact exchange comes from the electronic permittivity in r²SCAN, and wasn't made self-consistent. Fitted to the screening in the random-phase approximation on r²SCAN's bands, its inverse range is 1.46 Å⁻¹.", "The search can still miss a lower structure. In 91 settled defects of a random sample, twelve further random starting structures at each charge that they held lowered the least energy at some Fermi level by over 0.1 eV in 11, in r²SCAN's first supercell. The median of those falls was 0.4 eV (17% of the gap), and the largest 1.9 eV. Counting unstable charges too, 27 of 424 states fell by over 0.1 eV. This record's values include no such further random structures.", "To scale any error here, 0.1 eV is 1.7% of this crystal's gap in HSE06. The tests and other runs of ours that the methods' notes cite mostly used earlier builds of the programs."], "on r²SCAN": ["Aligned by the mean electrostatic potential, HSE06's valence-band top lies 0.69 eV below r²SCAN's, and its conduction-band bottom 0.10 eV above r²SCAN's, whose gap is 4.98 eV with the supercell's settings. Unless it is said below, a deep level stays put while those edges move, so its depth changes by that edge's shift.", "With r²SCAN, VASP also relaxed the states that are stable or nearly so in a larger supercell, of 168 atoms whose images lie 13.2 Å apart, and corrected them likewise. That changed their energies by 0.00 eV at +1, −0.02 eV at 0, +0.03 eV at −1, +0.02 eV at −2, −0.14 eV at −3, +0.03 eV at −4 and +0.18 eV at −5. The results include those changes, while the structures and the relaxation that follows a capture are the first cell's. Any other charge takes the change of the nearest one that was repeated. Counting from the valence-band top, the first cell alone gave (+1/−1) at 3.10 eV; (−1/−2) at 5.01 eV; (−2/−3) at 5.06 eV; (−3/−5) at 5.55 eV. Not all of that is settled. A still larger cell might move (−3/−5) by up to as much again, either way. For the charge −3 the larger cell seems to have fallen into a lower form. Relaxed again in r²SCAN from DD-RSH-CAM's structure, the first cell reaches a like one, 0.08 eV below its earlier state. So at that charge r²SCAN's structure, orbitals and any capture are that form's, as are any single points on it, while its energy is still the larger cell's.", "The level (+1/−1) takes more than one electron at once (negative U), and there the charge 0 lies 0.46 eV higher. The level (−1/−3) takes more than one electron at once, but there the charge −2 lies 0.05 eV higher, so near that a negative U isn't shown.", "At a charge of +1, it has 4 N at 1.78 Å, where Si had 4 N at 1.73 Å. At a charge of −1, it has 3 N at 1.86 to 1.90 Å, where Si had 4 N at 1.73 Å (of which 1 N is now 3.31 Å away), and lies 1.5 Å off the site. At a charge of −3, it has 2 N at 1.94 to 1.98 Å, where Si had 4 N at 1.73 Å (of which 2 N are now 2.90 to 3.73 Å away), and lies 1.9 Å off the site. At a charge of −5, it has 1 N at 2.01 Å and 1 Si at 2.34 Å, where Si had 4 N at 1.73 Å (of which 3 N are now 3.05 to 4.20 Å away), and lies 2.4 Å off the site.", "At a charge of 0 the defect can capture an electron from the conduction-band bottom, which frees 3.12 eV. The atoms then move, by 12.9 amu^½ Å in mass-weighted distance, and give 2.15 eV to phonons, so the emission peaks at 0.96 eV. Of that relaxation, 0.18 eV is the correction for the cell's size, mostly for the ions' polarisation beyond it. The motion and its forces are only those within the cell. Any error in HSE06's gap passes into these energies. So this capture's relaxation probably includes a step from one well to another, which one pair of parabolas doesn't describe, and no phonon energy, Huang–Rhys factor, barrier or width is given. This capture is at the level (0/−1), 2.65 eV above the valence-band top and 3.12 eV below the conduction-band bottom. That isn't among the levels above, since the state at a charge of 0 misses being stable by 0.46 eV where it comes nearest. In that state, with one unpaired electron and 79% of the atoms' spin on one As and two N, it has 4 N at 1.85 to 1.93 Å, where Si had 4 N at 1.73 Å. The electron is taken from its band's edge, though by this method it first traps itself in this crystal, by perhaps 0.28 eV, which would lower the zero-phonon line by as much. In our tests of an earlier version of this method in GaN, emission peaks were 0.15 to 0.9 eV too low, or 4 to 26% of its gap.", "At a charge of −5 the correction for the cell's size is 5.8 eV. It takes the charge as a point, and hasn't been tested here at so high a charge, so what rests on that state is less sure than usual. The search stops at a charge of −5, though the defect may have room for more electrons. So a level may be missing, and the formation energy too high where the Fermi level is high.", "At a charge of −5, but for the move of the conduction-band bottom to HSE06's, electrons are bound hardly more deeply than in the perfect crystal, if at all, and may lie on the host. So that charge isn't counted. Whether a charge more negative than −3 is stable isn't known, since that turns on an energy that this method can't give.", "These numbers aren't settled, and are only for information. With the Fermi level at the valence-band top, the formation energy came out at 23.32 eV at a charge of −4 and 28.75 eV at −5. Counted from the valence-band top, the runs put the level (−3/−5) at 5.71 eV.", "N₂ is taken as no richer than at 1000 K and 1 bar, and all else is at 0 K.", "The size correction reaches 2.3 eV in the first supercell, so the energy at a charge of −3 is less sure. HSE06 often makes so wide a gap too narrow, by a few tenths of an eV or, in the widest, by over 2 eV, so levels may lie further from one edge or both than is given, and one just inside the true gap may be missed. The edges' error also passes into the formation energies of charged states, and of those with a shallow or localised carrier.", "The chemical potentials rest on energies at 0 K in r²SCAN, by our DFT code, of the elements, the host and any competing phases, each relaxed within its symmetry and searched for lower magnetic states in small cells. Those phases were picked from lists of known and predicted crystals by earlier calculations and learned potentials' estimates, so one may have been missed. Unmeasured cells that seem to be only the host with a little of the guest weren't counted."], "on HSE06": ["Our DFT code then relaxed the perfect cell and nine of the defect's structures in HSE06, on the same lattice. The perfect cell's atoms hardly moved. The valence-band top and the gap of 5.77 eV are HSE06's by our DFT code for the crystal's own cell, whose atoms were relaxed likewise, but on a k-mesh and with its symmetry kept. That hardly changed the gap.", "The study in r²SCAN has these doubts. At a charge of −5, but for the move of the conduction-band bottom to HSE06's, electrons are bound hardly more deeply than in the perfect crystal, if at all, and may lie on the host. So that charge isn't counted. Whether a charge more negative than −3 is stable isn't known, since that turns on an energy that this method can't give. The hybrid started only from its structures and what those became in the other hybrid, so a level beside a charge of −5 isn't settled here either.", "At each structure's end our DFT code searched for a lower electronic state, with the net spin free. The atoms were held in that search, so it can miss a state that is lower only once they have moved. For the states that count it found none more than 0.03 eV lower.", "At a charge of −4 the defect was also relaxed from the structure and spin that it has in DD-RSH-CAM, which gave no clearly lower state that it holds tightly. At a charge of −3 the defect was also relaxed from the structure and spin that it has in DD-RSH-CAM, which gave the state that counts, whose gain on relaxing is from there.", "With r²SCAN, VASP also relaxed the states that are stable or nearly so in a larger supercell, of 168 atoms whose images lie 13.2 Å apart, and corrected them likewise. That changed their energies by 0.00 eV at +1, −0.02 eV at 0, +0.03 eV at −1, +0.02 eV at −2, −0.14 eV at −3, +0.03 eV at −4 and +0.18 eV at −5. HSE06 wasn't run in that cell, and its energies at those charges are given the same changes. A still larger cell might move a level by up to as much again, either way. Any other charge takes the change of the nearest one that was repeated. An exception is a charge of −3, where HSE06's energy is changed by −0.08 eV instead. There the larger cell seems to have fallen into a lower form that HSE06's cell already has, and whose gain would otherwise count twice. Relaxed in r²SCAN from HSE06's structure, and corrected likewise, the first cell too ends below its earlier energy, by at least the part that is left out.", "As the Fermi level rises through the gap, the defect's charge seems to go from +1 to −1, then −3, then −5. (+1/−1) lies 3.14 eV above the valence-band top and 2.63 eV below the conduction-band bottom. It takes more than one electron at once (negative U), and there the charge 0 lies 0.53 eV higher. (−1/−3) lies 4.90 eV above the valence-band top and 0.87 eV below the conduction-band bottom. It takes more than one electron at once (negative U), and there the charge −2 lies 0.12 eV higher. (−3/−5) isn't settled, and came out 5.66 eV above the valence-band top and 0.11 eV below the conduction-band bottom. It takes more than one electron at once (negative U), and there the charge −4 lies 0.31 eV higher.", "Counting from the valence-band top, the study from r²SCAN's energies, in the same gap, has (+1/−1) at 3.11 eV; (−1/−3) at 4.95 eV; (−3/−5) at 5.71 eV. Not all of that study's levels are settled.", "At a charge of +1, it has 4 N at 1.77 Å, where Si had 4 N at 1.73 Å. At a charge of −1, it has 3 N at 1.85 to 1.90 Å, where Si had 4 N at 1.73 Å (of which 1 N is now 3.33 Å away), and lies 1.5 Å off the site. At a charge of −3, it has 2 N at 1.93 to 1.96 Å, where Si had 4 N at 1.73 Å (of which 2 N are now 2.89 to 3.73 Å away), and lies 1.9 Å off the site. At a charge of −5, it has 1 N at 1.99 Å and 1 Si at 2.33 Å, where Si had 4 N at 1.73 Å (of which 3 N are now 3.06 to 4.21 Å away), and lies 2.4 Å off the site.", "The defect's own relaxation in HSE06 gained 0.01 eV at +1, 0.02 eV at 0, 0.01 eV at −1, 0.01 eV at −2, 0.01 eV at −3, 0.02 eV at −4 and 0.01 eV at −5.", "The following capture's numbers are only for information, and aren't settled, since one of its two states isn't counted as stable. At a charge of −3 the defect can capture a hole from the valence-band top, which frees 4.78 eV. Of that relaxation, 0.22 eV is the correction for the cell's size, mostly for the ions' polarisation beyond it. The motion and its forces are only those within the cell. By the forces that set off that motion, the phonons' mean energy is 68 meV, and so the Huang–Rhys factor is 16. That makes the band 0.65 eV wide at half its height in the cold, and 0.70 eV at 300 K. The two states' parabolas cross 3.0 eV up, which is the classical barrier to capture without light. Any error in HSE06's gap passes into these energies. This capture is at the level (−2/−3), 4.78 eV above the valence-band top and 0.99 eV below the conduction-band bottom. That isn't among the levels above, since the state at a charge of −2 misses being stable by 0.12 eV where it comes nearest. In that state, with one unpaired electron and 51% of the atoms' spin on one As, it has 2 N at 1.87 to 1.91 Å, where Si had 4 N at 1.73 Å (of which 2 N are now 2.45 to 3.56 Å away), and lies 1.8 Å off the site.", "That near the conduction-band bottom, and at so high a charge, (−3/−5) may not lie in the gap at all, given the error of the correction for the cell's size. At a charge of −5 the correction for the cell's size is 5.9 eV. It takes the charge as a point, and hasn't been tested here at so high a charge, so what rests on that state is less sure than usual. The search stops at a charge of −5, though the defect may have room for more electrons. So a level may be missing where the Fermi level is high.", "HSE06 often makes so wide a gap too narrow, by a few tenths of an eV or, in the widest, by over 2 eV, so levels may lie further from one edge or both than is given, and one just inside the true gap may be missed."], "on DD-RSH-CAM": ["Our DFT code then relaxed the perfect cell and nine of the defect's structures in DD-RSH-CAM, on the same lattice. The perfect cell's atoms moved by up to 0.01 Å, which gained 0.00 eV, and the defect's structures were given the same moves beforehand. The valence-band top and the gap of 6.87 eV are DD-RSH-CAM's by our DFT code for the crystal's own cell, whose atoms were relaxed likewise, but on a k-mesh and with its symmetry kept. That hardly changed the gap. DD-RSH-CAM's share of exact exchange falls from 100% at short range to 25% at long range, which is the inverse of the crystal's electronic permittivity, and is half way between at 0.3 Å.", "The study in r²SCAN has these doubts. At a charge of −5, but for the move of the conduction-band bottom to HSE06's, electrons are bound hardly more deeply than in the perfect crystal, if at all, and may lie on the host. So that charge isn't counted. Whether a charge more negative than −3 is stable isn't known, since that turns on an energy that this method can't give. The hybrid started only from its structures and what those became in the other hybrid, so a level beside a charge of −5 isn't settled here either.", "At each structure's end our DFT code searched for a lower electronic state, with the net spin free. The atoms were held in that search, so it can miss a state that is lower only once they have moved. For the states that count it found none more than 0.03 eV lower.", "At a charge of −3 the defect was also relaxed from the structure and spin that it has in HSE06, which gave no clearly lower state that it holds tightly. At a charge of −4 the defect was also relaxed from the structure and spin that it has in HSE06, which gave no clearly lower state that it holds tightly.", "With r²SCAN, VASP also relaxed the states that are stable or nearly so in a larger supercell, of 168 atoms whose images lie 13.2 Å apart, and corrected them likewise. That changed their energies by 0.00 eV at +1, −0.02 eV at 0, +0.03 eV at −1, +0.02 eV at −2, −0.14 eV at −3, +0.03 eV at −4 and +0.18 eV at −5. DD-RSH-CAM wasn't run in that cell, and its energies at those charges are given the same changes. A still larger cell might move a level by up to as much again, either way. Any other charge takes the change of the nearest one that was repeated. An exception is a charge of −3, where DD-RSH-CAM's energy is changed by −0.06 eV instead. There the larger cell seems to have fallen into a lower form that DD-RSH-CAM's cell already has, and whose gain would otherwise count twice. Relaxed in r²SCAN from DD-RSH-CAM's structure, and corrected likewise, the first cell too ends below its earlier energy, by at least the part that is left out.", "As the Fermi level rises through the gap, the defect's charge seems to go from +1 to −1, then −3, then −5. (+1/−1) lies 3.90 eV above the valence-band top and 2.97 eV below the conduction-band bottom. It takes more than one electron at once (negative U), and there the charge 0 lies 0.53 eV higher. (−1/−3) lies 5.63 eV above the valence-band top and 1.24 eV below the conduction-band bottom. It takes more than one electron at once (negative U), and there the charge −2 lies 0.10 eV higher. (−3/−5) isn't settled, and came out 6.37 eV above the valence-band top and 0.51 eV below the conduction-band bottom. It takes more than one electron at once (negative U), and there the charge −4 lies 0.30 eV higher.", "Counting from the valence-band top, the study from r²SCAN's energies, in HSE06's gap of 5.8 eV, has (+1/−1) at 3.11 eV; (−1/−3) at 4.95 eV; (−3/−5) at 5.71 eV. That puts (+1/−1) 2.66 eV, (−1/−3) 0.81 eV and (−3/−5) 0.06 eV below HSE06's conduction-band bottom. Not all of that study's levels are settled.", "At a charge of +1, it has 4 N at 1.77 Å, where Si had 4 N at 1.73 Å. At a charge of −1, it has 3 N at 1.84 to 1.89 Å, where Si had 4 N at 1.73 Å (of which 1 N is now 3.32 Å away), and lies 1.5 Å off the site. At a charge of −3, it has 2 N at 1.91 to 1.95 Å, where Si had 4 N at 1.73 Å (of which 2 N are now 2.89 to 3.72 Å away), and lies 1.9 Å off the site. At a charge of −5, it has 1 N at 1.98 Å and 1 Si at 2.33 Å, where Si had 4 N at 1.73 Å (of which 3 N are now 3.06 to 4.23 Å away), and lies 2.4 Å off the site.", "The defect's own relaxation in DD-RSH-CAM gained 0.02 eV at +1, 0.03 eV at 0, 0.01 eV at −1, 0.03 eV at −2, 0.15 eV at −3, 0.14 eV at −4 and 0.03 eV at −5.", "The following capture's numbers are only for information, and aren't settled, since one of its two states isn't counted as stable. At a charge of −3 the defect can capture a hole from the valence-band top, which frees 5.52 eV. The atoms then move, by 2.4 amu^½ Å in mass-weighted distance, and give 1.09 eV to phonons, so the emission peaks at 4.43 eV. Of that relaxation, 0.23 eV is the correction for the cell's size, mostly for the ions' polarisation beyond it. The motion and its forces are only those within the cell. By the forces that set off that motion, the phonons' mean energy is 71 meV, and so the Huang–Rhys factor is 15. That makes the band 0.66 eV wide at half its height in the cold, and 0.70 eV at 300 K. The two states' parabolas cross 4.5 eV up, which is the classical barrier to capture without light. Any error in DD-RSH-CAM's gap passes into these energies. This capture is at the level (−2/−3), 5.52 eV above the valence-band top and 1.35 eV below the conduction-band bottom. That isn't among the levels above, since the state at a charge of −2 misses being stable by 0.10 eV where it comes nearest. In that state, with one unpaired electron and 52% of the atoms' spin on one As, it has 2 N at 1.86 to 1.90 Å, where Si had 4 N at 1.73 Å (of which 2 N are now 2.47 to 3.57 Å away), and lies 1.7 Å off the site.", "At a charge of −5 the correction for the cell's size is 6.0 eV. It takes the charge as a point, and hasn't been tested here at so high a charge, so what rests on that state is less sure than usual. The search stops at a charge of −5, though the defect may have room for more electrons. So a level may be missing where the Fermi level is high."]}, "run_times": ["HSE06 single point, with a search for lower states, in our DFT code (84 atoms): 217 s on 8 vCPUs (AMD EPYC).", "HSE06 relaxation, with a search for lower states, in our DFT code, 2 runs (84 atoms): 79 to 380 s each on 8 vCPUs (AMD EPYC).", "HSE06 band edges of the host in our DFT code (14 atoms): 9 s on 16 vCPUs (AMD EPYC).", "HSE06 relaxation of the host's own cell in our DFT code (14 atoms): 15 s on 8 vCPUs (AMD EPYC).", "HSE06 band edges of the host in our DFT code (14 atoms): 36 s on 8 vCPUs (Intel Xeon).", "HSE06 relaxation, with a search for lower states, in our DFT code, 9 runs (84 atoms): 12 to 28 s each on one H200.", "DD-RSH-CAM single point, with a search for lower states, in our DFT code (84 atoms): 264 s on 8 vCPUs (AMD EPYC).", "DD-RSH-CAM relaxation, with a search for lower states, in our DFT code, 2 runs (84 atoms): 142 to 1,252 s each on 8 vCPUs (AMD EPYC, Intel Xeon).", "DD-RSH-CAM band edges of the host in our DFT code (14 atoms): 12 s on 16 vCPUs (AMD EPYC).", "DD-RSH-CAM relaxation of the host's own cell in our DFT code (14 atoms): 55 s on 8 vCPUs (Intel Xeon).", "DD-RSH-CAM band edges of the host in our DFT code (14 atoms): 49 s on 8 vCPUs (Intel Xeon).", "DD-RSH-CAM relaxation, with a search for lower states, in our DFT code, 9 runs (84 atoms): 20 to 44 s each on one H200.", "HSE06 single point, with a search for lower states, in our DFT code (84 atoms): 25 s on one H200.", "DD-RSH-CAM single point, with a search for lower states, in our DFT code (84 atoms): 23 s on one H200.", "HSE06 single point of a reference in our DFT code, 2 runs (2 atoms): 13 to 65 s each on 8 vCPUs (AMD EPYC).", "r²SCAN single point, with a search for lower states, in our DFT code, 5 runs (84 atoms): 31 to 64 s each on 8 vCPUs (AMD EPYC).", "r²SCAN single point of a reference in our DFT code, 2 runs (2 atoms): 3 to 7 s each on 8 vCPUs (AMD EPYC).", "G₀W₀ of the host in our DFT code (14 atoms): 8 s on 16 vCPUs (AMD EPYC).", "G₀W₀ of a doped supercell in our DFT code, 4 runs (84 atoms): 37 to 63 s each on 16 vCPUs (AMD EPYC)."]}